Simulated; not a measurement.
{"series": "Ge on Nb's site in different crystals", "what_changes": "the host, in order of its band gap", "about": "These values are gathered from the members' own records, and the series may have further members that aren't given here. A pair of members is compared in the methods that have both. The methods disagree on it if two put it in opposite orders, each by more than any stated margin, and it's otherwise too close to tell if one is within that margin. Signs are counted likewise. A percentage is null where the mean size is within the margin. Agreement between methods doesn't show that they're right.", "quantities": [{"quantity": "the donor level, at which it stops being positive, in eV below the conduction-band bottom", "methods_and_checks": ["Each member is one guest atom in a supercell at one k-point, corrected for the cell's size, and usually by a larger cell in r²SCAN, which in narrow gaps has four. With VASP its structures were searched for in PBEsol and relaxed in r²SCAN, with rVV10 where that is named. The hybrids HSE06 and DD-RSH-CAM, in our DFT code, start mainly from those and from each other's, and r²SCAN's levels are set against HSE06's band edges, so the three aren't independent. Spin–orbit coupling is left out. Where an element has several sites, members may be on different ones. A value that isn't settled is left out, and the members' own records have further doubts. On 104 measured levels r²SCAN was 14% of the gap off on average, which passed our mark. It missed on 3d metals on a site and in Ge. On 105 measured levels HSE06 was 13% of the gap off on average, which passed our mark. It missed on 3d metals on a site, on interstitials and in Ge. On 98 measured levels DD-RSH-CAM was 16% of the gap off on average, which passed our mark. It missed on 3d metals on a site, on interstitials, in Ge, on single acceptors, on interstitial hydrogen and on 3d metals. The tests of the method as it's run here weren't blind: the calculation, and our rules for which values count, were refined after results on those cases had been seen, though nothing was fitted to them. In earlier blind tests against measurement, all three passed our mark on hydrogen and missed it on single donors, and r²SCAN passed it on 3d metals and missed it on single acceptors. A level in the gap is never negative, so the tally of signs says nothing here."], "members": [{"member": "Nb2O5 (C2/c)", "note": "HSE06 isn't given the part of the larger supercell's change that it has already gained. In DD-RSH-CAM a state came from a start with a further trapped hole, which r²SCAN wasn't given.", "r²SCAN": 3.0, "HSE06": 3.06, "DD-RSH-CAM": 3.16}, {"member": "LiNbO3 (R3c)", "note": "It is (+3/−1) in r²SCAN and HSE06. It is (+2/−1) in DD-RSH-CAM.", "r²SCAN": 3.75, "HSE06": 3.61, "DD-RSH-CAM": 3.87}], "agreement": {"margin": 0.05, "all methods": {"on_each_member's_sign": {"agree": 2, "disagree": 0}, "on_each_pair's_order": {"agree": 1, "disagree": 0}}, "HSE06 against r²SCAN": {"on_each_member's_sign": {"agree": 2, "disagree": 0}, "on_each_pair's_order": {"agree": 1, "disagree": 0}, "mean_difference": -0.04, "mean_absolute_difference_as_percent_of_the_mean_size": 3.0, "mean_absolute_difference_in_changes_between_members_as_percent_of_their_mean_size": 26.7}, "DD-RSH-CAM against r²SCAN": {"on_each_member's_sign": {"agree": 2, "disagree": 0}, "on_each_pair's_order": {"agree": 1, "disagree": 0}, "mean_difference": 0.14, "mean_absolute_difference_as_percent_of_the_mean_size": 4.1, "mean_absolute_difference_in_changes_between_members_as_percent_of_their_mean_size": 5.3}}}, {"quantity": "the acceptor level, at which it turns negative, in eV above the valence-band top", "methods_and_checks": ["Each member is one guest atom in a supercell at one k-point, corrected for the cell's size, and usually by a larger cell in r²SCAN, which in narrow gaps has four. With VASP its structures were searched for in PBEsol and relaxed in r²SCAN, with rVV10 where that is named. The hybrids HSE06 and DD-RSH-CAM, in our DFT code, start mainly from those and from each other's, and r²SCAN's levels are set against HSE06's band edges, so the three aren't independent. Spin–orbit coupling is left out. Where an element has several sites, members may be on different ones. A value that isn't settled is left out, and the members' own records have further doubts. On 104 measured levels r²SCAN was 14% of the gap off on average, which passed our mark. It missed on 3d metals on a site and in Ge. On 105 measured levels HSE06 was 13% of the gap off on average, which passed our mark. It missed on 3d metals on a site, on interstitials and in Ge. On 98 measured levels DD-RSH-CAM was 16% of the gap off on average, which passed our mark. It missed on 3d metals on a site, on interstitials, in Ge, on single acceptors, on interstitial hydrogen and on 3d metals. The tests of the method as it's run here weren't blind: the calculation, and our rules for which values count, were refined after results on those cases had been seen, though nothing was fitted to them. In earlier blind tests against measurement, all three passed our mark on hydrogen and missed it on single donors, and r²SCAN passed it on 3d metals and missed it on single acceptors. A level in the gap is never negative, so the tally of signs says nothing here."], "members": [{"member": "Nb2O5 (C2/c)", "note": "HSE06 isn't given the part of the larger supercell's change that it has already gained. In DD-RSH-CAM a state came from a start with a further trapped hole, which r²SCAN wasn't given.", "r²SCAN": 1.15, "HSE06": 1.14, "DD-RSH-CAM": 2.0}, {"member": "LiNbO3 (R3c)", "note": "It is (+3/−1) in r²SCAN and HSE06. It is (+2/−1) in DD-RSH-CAM.", "r²SCAN": 1.28, "HSE06": 1.52, "DD-RSH-CAM": 2.32}], "agreement": {"margin": 0.05, "all methods": {"on_each_member's_sign": {"agree": 2, "disagree": 0}, "on_each_pair's_order": {"agree": 1, "disagree": 0}}, "HSE06 against r²SCAN": {"on_each_member's_sign": {"agree": 2, "disagree": 0}, "on_each_pair's_order": {"agree": 1, "disagree": 0}, "mean_difference": 0.115, "mean_absolute_difference_as_percent_of_the_mean_size": 10.3, "mean_absolute_difference_in_changes_between_members_as_percent_of_their_mean_size": 192.3}, "DD-RSH-CAM against r²SCAN": {"on_each_member's_sign": {"agree": 2, "disagree": 0}, "on_each_pair's_order": {"agree": 1, "disagree": 0}, "mean_difference": 0.945, "mean_absolute_difference_as_percent_of_the_mean_size": 77.8, "mean_absolute_difference_in_changes_between_members_as_percent_of_their_mean_size": 146.2}}}, {"quantity": "formation energy from the elements at 0 K, with the Fermi level in mid-gap, in eV", "methods_and_checks": ["The guest comes from its element at 0 K, and any atom that it replaces returns to its own, so no compound limits their chemical potentials. The Fermi level is in the middle of HSE06's gap, and each method has its own lowest charge there. The elements have r²SCAN's structures and magnetic orders in each method, but for weak moments and moves worth under 0.05 eV, and any change that r²SCAN found in a larger supercell is added in each. Unless it's noted otherwise, the r²SCAN and rev-vdW-DF2 values are VASP's, shifted by our DFT code's difference from it on single points in r²SCAN. The HSE06 value comes from the same code and supercells as its levels, with no dispersion forces. The rev-vdW-DF2 value comes from single points in VASP on r²SCAN's structures and spins, at each charge within 0.5 eV of the lowest in r²SCAN. HSE06's and rev-vdW-DF2's formation energies haven't been checked against measurements."], "members": [{"member": "Nb2O5 (C2/c)", "note": "HSE06's value rests on elemental Nb, and a hybrid is poorly suited to a metal with partly filled d bands. The shift of VASP's values is 0.70 eV upwards. HSE06 isn't given the part of the larger supercell's change that it has already gained. In DD-RSH-CAM a state came from a start with a further trapped hole, which r²SCAN wasn't given.", "r²SCAN": 5.61, "HSE06": 5.62, "rev-vdW-DF2": 5.36}, {"member": "LiNbO3 (R3c)", "note": "HSE06's value rests on elemental Nb, and a hybrid is poorly suited to a metal with partly filled d bands. The shift of VASP's values is 0.69 eV upwards.", "r²SCAN": 5.44, "HSE06": 5.41, "rev-vdW-DF2": 5.18}], "agreement": {"margin": 0.1, "all methods": {"on_each_member's_sign": {"agree": 2, "disagree": 0}, "on_each_pair's_order": {"agree": 1, "disagree": 0}}, "HSE06 against r²SCAN": {"on_each_member's_sign": {"agree": 2, "disagree": 0}, "on_each_pair's_order": {"agree": 1, "disagree": 0}, "mean_difference": -0.01, "mean_absolute_difference_as_percent_of_the_mean_size": 0.4, "mean_absolute_difference_in_changes_between_members_as_percent_of_their_mean_size": 23.5}, "rev-vdW-DF2 against r²SCAN": {"on_each_member's_sign": {"agree": 2, "disagree": 0}, "on_each_pair's_order": {"agree": 1, "disagree": 0}, "mean_difference": -0.255, "mean_absolute_difference_as_percent_of_the_mean_size": 4.6, "mean_absolute_difference_in_changes_between_members_as_percent_of_their_mean_size": 5.9}}}]}